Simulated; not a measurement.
{"material": "amorphous SiO₂/largely crystalline HfO₂ with an oxide layer of 75% Th and 25% B", "family": "dipole layers between amorphous silica and largely crystalline hafnia", "design": {"dopant": "B", "codopant": "Th", "share": 75}, "added_cations_1e14_per_cm2": {"B": 1.81, "Th": 5.44}, "method": "Learned potentials made this structure. NEP89 quenched the two films, and PET-MAD relaxed them, and then, with every mass set to 25 u, melted the middle of the stack at 5000 K, held it at 3200 K for 4.5 ps, cooled it to 1400 K in 9 ps and then to 100 K, and relaxed it. r²SCAN at 500 eV (PAW, Γ point, dipole correction) then relaxed it for up to 12 steps, towards 0.12 eV/Å. Atoms tagged 0 stayed where the potentials put them, and those tagged 2 moved as one body. The undoped stacks' and crystalline oxides' values were calculated beforehand in the DFT code, with the same PAW files. A threshold shift is the vacuum step of a blank, which is the same stack with a layer of HfO₂, less this stack's.", "check_against_measurements": "This method missed its check: for six elements, differences between mean shifts were 0.32 V off, where 0.25 was allowed and predicting no change gives 0.44. That supports a large change's direction, and not its size. The other quantities are unchecked. No measured shift was compared for B. No measured shift was compared for Th.", "limits": "There is no silicon channel, gate metal or fixed charge, and the layer was put at the interface by hand. The potentials have no explicit long-range electrostatics. PET-MAD's energies favour large dipoles more than r²SCAN's do, so it probably exaggerates differences between layers. The slab's free faces can set its gap. The melt's height is fixed by an assumed volume for each oxide, which the added thickness mostly repeats.", "note": "This is one small glass. Its step scatters from glass to glass by 0.6 to 1.2 V, depending on the layer, so only the mean of many is a prediction. A state's shares are as the DFT code divides it among the atoms, and another division would give other shares.", "zero_of_the_shifts": "The blank only adds HfO₂ to HfO₂, which should shift nothing, yet its vacuum step lies 0.26 ± 0.05 V from that of the stack with no layer, for an unknown cause. So the zero of these shifts is unsure by about that much, and those from the blank were mostly more negative than the measured ones.", "threshold_shift_of_all_cells_V": {"mean": -0.376, "standard_error": 0.064, "cells": 128, "mean_from_the_stack_with_no_layer": -0.111}, "r2SCAN": {"vacuum_step_hafnia_less_silica_eV": -1.309, "slab_gap_eV": 4.106, "highest_filled_state_shares": {"Si": 0.02, "O": 0.94, "Hf": 0.01, "Th": 0.02, "B": 0.0}, "lowest_empty_state_shares": {"Si": 0.01, "O": 0.35, "Hf": 0.08, "Th": 0.56, "B": 0.0}, "threshold_shift_V": -0.095, "largest_force_left_eV_per_angstrom": 0.066, "dopants": {"B": {"effective_coordination_number": 3.0, "oxygen_bond_angstrom": 1.383, "share_of_its_oxygens_on_Si": 0.0, "share_of_its_oxygens_on_Hf": 0.83}, "Th": {"effective_coordination_number": 5.5, "oxygen_bond_angstrom": 2.325, "share_of_its_oxygens_on_Si": 0.37, "share_of_its_oxygens_on_Hf": 0.6}}, "Si_O_Si_bridges": 43, "oxygens_on_one_Si": 10, "O_O_bonds": 0}, "structure_from_the_learned_potentials": {"cell_angstrom": [10.5, 10.5, 29.0], "elements": "Si O Si O O Si Si O Si O O O O Si O Si O O O O Si O Si O O Si Si Si O O O O Si O O Si O O O Si O O O Si O Si O O O O O O O Si Si O O O O O O O Si Si Si O Si O O Si O O O Hf O O O Hf Hf O Hf O O O O O O O O O O Hf O O O Hf O O O Hf O O O O O Hf O O O Hf O Hf O Hf Hf O Hf O O O O O Hf Hf O Hf Hf O O O Hf O Hf Hf O O Hf O O O Hf O Hf Hf Th O O O Th Th B O O O O O O O O O O B Th O Th O Th", "tags": "00001100011011111111101000011110101011010100110101001100111000000000110012211121221212212221111111212211222122122122121112221111221221122122211111111111111111111111111", "positions_angstrom": [[4.75, 7.036, 8.524], [2.42, 5.132, 5.778], [0.911, 1.338, 6.043], [9.968, 1.146, 5.274], [7.97, 9.563, 10.747], [7.384, 5.7, 9.183], [4.015, 5.354, 6.156], [6.361, 6.863, 8.734], [9.177, 10.267, 5.707], [10.033, 8.355, 9.346], [3.347, 9.879, 11.176], [8.077, 5.046, 7.876], [1.494, 2.973, 12.623], [4.226, 0.653, 10.843], [6.576, 4.645, 10.139], [10.401, 9.434, 13.129], [2.524, 4.215, 10.407], [0.319, 7.931, 13.641], [4.48, 0.86, 9.265], [1.287, 6.212, 8.931], [1.417, 4.629, 9.287], [4.184, 5.686, 7.764], [3.158, 8.316, 10.794], [8.884, 2.545, 7.988], [4.571, 6.675, 5.367], [6.017, 2.934, 6.13], [1.333, 4.062, 6.371], [7.178, 0.458, 11.161], [3.061, 7.548, 12.194], [8.529, 4.421, 11.885], [2.054, 8.542, 9.62], [9.097, 10.41, 7.347], [0.524, 6.292, 13.409], [2.568, 8.235, 5.387], [3.624, 1.982, 11.574], [8.727, 3.839, 7.015], [10.494, 9.532, 11.564], [7.001, 1.216, 9.696], [7.56, 3.459, 5.926], [9.6, 5.207, 10.943], [10.188, 4.301, 6.378], [6.223, 3.197, 12.392], [1.618, 2.688, 5.537], [0.97, 7.788, 8.739], [10.453, 4.251, 9.92], [9.536, 9.569, 10.272], [4.386, 8.223, 7.463], [7.846, 1.056, 12.488], [6.209, 0.022, 7.382], [9.791, 0.585, 9.716], [0.701, 8.116, 7.205], [10.209, 9.089, 5.186], [0.184, 6.052, 11.806], [2.789, 3.429, 11.802], [6.171, 10.5, 5.752], [0.667, 1.459, 7.642], [8.634, 6.22, 10.092], [6.352, 5.828, 12.568], [4.277, 7.442, 9.994], [5.818, 1.536, 5.291], [7.659, 10.104, 5.177], [1.819, 3.884, 7.893], [4.148, 8.184, 5.841], [5.887, 1.155, 8.492], [1.2, 8.951, 5.901], [4.926, 4.071, 5.738], [9.696, 1.158, 8.233], [5.078, 9.391, 5.251], [1.945, 5.804, 13.92], [6.873, 4.512, 11.753], [1.77, 10.483, 5.912], [5.759, 2.565, 7.701], [2.245, 6.007, 18.092], [4.3, 2.474, 23.399], [0.3, 9.478, 21.811], [1.744, 7.966, 16.166], [1.327, 0.704, 20.072], [5.13, 9.479, 19.475], [6.966, 7.724, 22.296], [1.591, 4.272, 20.293], [4.303, 5.973, 23.398], [3.157, 0.725, 23.821], [6.812, 5.641, 18.042], [5.599, 7.723, 23.768], [3.894, 5.804, 16.111], [0.302, 5.976, 21.81], [5.551, 9.477, 21.812], [6.637, 2.463, 17.96], [0.348, 4.224, 23.765], [8.076, 2.474, 22.007], [8.079, 5.975, 22.005], [0.108, 9.171, 19.789], [6.608, 4.145, 20.259], [4.545, 7.409, 18.904], [0.936, 4.072, 16.407], [2.985, 4.265, 17.179], [0.915, 9.669, 18.11], [4.18, 0.938, 19.404], [8.407, 4.225, 23.818], [7.895, 0.778, 18.297], [5.548, 2.476, 21.812], [3.159, 7.725, 23.82], [8.938, 9.528, 13.887], [1.621, 7.805, 20.222], [0.297, 2.473, 21.808], [9.552, 2.473, 23.395], [3.156, 4.225, 23.823], [6.759, 2.519, 15.191], [5.598, 4.224, 23.768], [9.555, 9.474, 23.399], [6.433, 9.604, 18.056], [9.552, 5.973, 23.396], [0.35, 0.726, 23.768], [0.902, 6.017, 19.552], [1.715, 4.225, 22.295], [2.829, 9.476, 22.008], [0.543, 2.634, 19.64], [5.551, 5.974, 21.811], [5.795, 10.471, 14.664], [6.695, 0.801, 20.099], [6.717, 7.623, 20.141], [8.409, 0.726, 23.823], [4.302, 9.475, 23.397], [6.965, 0.725, 22.297], [9.863, 7.301, 19.128], [7.133, 4.078, 16.619], [3.422, 7.597, 17.078], [8.506, 0.201, 16.446], [2.826, 2.476, 22.01], [2.83, 5.974, 22.008], [5.496, 2.503, 19.651], [5.599, 0.726, 23.77], [1.715, 0.724, 22.293], [2.42, 0.567, 18.204], [8.812, 9.646, 19.136], [8.077, 9.475, 22.015], [1.717, 7.725, 22.294], [9.44, 1.874, 18.837], [8.408, 7.722, 23.822], [0.35, 7.726, 23.767], [6.965, 4.225, 22.294], [3.613, 9.462, 18.06], [7.987, 0.825, 14.524], [5.57, 5.809, 19.633], [7.929, 6.876, 14.129], [9.521, 2.005, 14.632], [1.687, 0.761, 16.307], [9.761, 5.657, 14.178], [7.854, 7.736, 18.1], [0.18, 9.368, 15.999], [5.429, 9.118, 14.723], [6.68, 5.46, 15.283], [5.607, 0.34, 11.651], [8.782, 7.769, 16.097], [10.371, 4.469, 18.508], [4.434, 4.174, 18.729], [2.092, 2.598, 18.298], [0.842, 10.456, 13.938], [3.823, 4.186, 12.812], [6.03, 8.187, 13.89], [3.527, 3.037, 15.57], [10.284, 4.268, 17.142], [5.011, 2.253, 13.887], [4.467, 8.521, 15.529], [4.124, 6.361, 13.751], [9.045, 4.197, 16.589], [1.099, 2.326, 14.71]]}, "structure_after_r2SCAN": {"cell_angstrom": [10.5, 10.5, 29.0], "elements": "Si O Si O O Si Si O Si O O O O Si O Si O O O O Si O Si O O Si Si Si O O O O Si O O Si O O O Si O O O Si O Si O O O O O O O Si Si O O O O O O O Si Si Si O Si O O Si O O O Hf O O O Hf Hf O Hf O O O O O O O O O O Hf O O O Hf O O O Hf O O O O O Hf O O O Hf O Hf O Hf Hf O Hf O O O O O Hf Hf O Hf Hf O O O Hf O Hf Hf O O Hf O O O Hf O Hf Hf Th O O O Th Th B O O O O O O O O O O B Th O Th O Th", "tags": "00001100011011111111101000011110101011010100110101001100111000000000110012211121221212212221111111212211222122122122121112221111221221122122211111111111111111111111111", "positions_angstrom": [[4.75, 7.036, 8.524], [2.42, 5.132, 5.778], [0.911, 1.338, 6.043], [9.968, 1.146, 5.274], [7.956, 9.529, 10.708], [7.388, 5.7, 9.18], [4.015, 5.354, 6.156], [6.361, 6.863, 8.734], [9.177, 10.267, 5.707], [10.024, 8.342, 9.326], [3.304, 9.874, 11.18], [8.077, 5.046, 7.876], [1.501, 2.94, 12.563], [4.204, 0.618, 10.797], [6.587, 4.626, 10.116], [10.436, 9.367, 13.096], [2.538, 4.231, 10.39], [0.292, 7.846, 13.599], [4.468, 0.819, 9.223], [1.282, 6.211, 8.926], [1.416, 4.63, 9.28], [4.184, 5.686, 7.764], [3.142, 8.305, 10.794], [8.884, 2.545, 7.988], [4.571, 6.675, 5.367], [6.017, 2.934, 6.13], [1.333, 4.062, 6.371], [7.157, 0.414, 11.137], [3.044, 7.523, 12.179], [8.534, 4.39, 11.871], [2.056, 8.546, 9.606], [9.097, 10.41, 7.347], [0.551, 6.21, 13.399], [2.568, 8.235, 5.387], [3.632, 1.967, 11.506], [8.727, 3.839, 7.015], [10.485, 9.488, 11.534], [6.996, 1.208, 9.693], [7.56, 3.459, 5.926], [9.607, 5.172, 10.928], [10.188, 4.301, 6.378], [6.241, 3.139, 12.341], [1.618, 2.688, 5.537], [0.97, 7.788, 8.739], [10.453, 4.226, 9.895], [9.525, 9.555, 10.246], [4.386, 8.223, 7.463], [7.799, 0.985, 12.483], [6.209, 0.022, 7.382], [9.788, 0.58, 9.716], [0.701, 8.116, 7.205], [10.209, 9.089, 5.186], [0.203, 5.993, 11.793], [2.799, 3.41, 11.764], [6.171, 10.5, 5.752], [0.667, 1.459, 7.642], [8.643, 6.208, 10.1], [6.363, 5.784, 12.538], [4.278, 7.458, 9.989], [5.818, 1.536, 5.291], [7.659, 10.104, 5.177], [1.819, 3.884, 7.893], [4.148, 8.184, 5.841], [5.887, 1.155, 8.492], [1.2, 8.951, 5.901], [4.926, 4.071, 5.738], [9.696, 1.158, 8.233], [5.078, 9.391, 5.251], [1.982, 5.746, 13.888], [6.878, 4.466, 11.725], [1.77, 10.483, 5.912], [5.759, 2.565, 7.701], [2.195, 5.871, 18.036], [4.208, 2.356, 23.342], [0.208, 9.36, 21.754], [1.618, 7.816, 16.18], [1.268, 0.586, 20.024], [5.064, 9.333, 19.401], [6.874, 7.606, 22.239], [1.516, 4.162, 20.243], [4.211, 5.855, 23.341], [3.065, 0.607, 23.764], [6.766, 5.524, 18.004], [5.507, 7.605, 23.712], [3.883, 5.704, 16.067], [0.21, 5.858, 21.753], [5.459, 9.359, 21.755], [6.594, 2.345, 17.905], [0.256, 4.106, 23.708], [7.984, 2.356, 21.95], [7.987, 5.857, 21.948], [0.069, 9.066, 19.73], [6.518, 4.027, 20.207], [4.45, 7.28, 18.836], [0.895, 3.938, 16.347], [2.937, 4.162, 17.102], [0.893, 9.563, 18.065], [4.136, 0.793, 19.361], [8.315, 4.107, 23.761], [7.844, 0.666, 18.258], [5.456, 2.358, 21.755], [3.067, 7.608, 23.763], [8.984, 9.484, 13.871], [1.558, 7.684, 20.166], [0.205, 2.356, 21.751], [9.46, 2.356, 23.338], [3.064, 4.107, 23.766], [6.737, 2.433, 15.143], [5.506, 4.106, 23.711], [9.463, 9.356, 23.342], [6.378, 9.466, 18.002], [9.46, 5.856, 23.339], [0.258, 0.608, 23.711], [0.84, 5.9, 19.481], [1.623, 4.107, 22.238], [2.737, 9.358, 21.951], [0.504, 2.516, 19.574], [5.459, 5.856, 21.754], [5.669, 10.397, 14.619], [6.653, 0.697, 20.045], [6.625, 7.509, 20.072], [8.317, 0.609, 23.766], [4.21, 9.357, 23.34], [6.873, 0.607, 22.24], [9.812, 7.192, 19.056], [7.091, 3.982, 16.569], [3.329, 7.489, 17.005], [8.415, 0.066, 16.415], [2.734, 2.358, 21.953], [2.738, 5.856, 21.952], [5.437, 2.376, 19.583], [5.507, 0.608, 23.713], [1.623, 0.606, 22.236], [2.388, 0.455, 18.147], [8.77, 9.523, 19.074], [7.985, 9.357, 21.958], [1.625, 7.607, 22.237], [9.406, 1.753, 18.758], [8.316, 7.604, 23.765], [0.258, 7.608, 23.71], [6.873, 4.107, 22.237], [3.592, 9.358, 17.936], [7.952, 0.739, 14.51], [5.485, 5.679, 19.563], [7.973, 6.789, 14.084], [9.521, 1.828, 14.651], [1.638, 0.667, 16.271], [9.81, 5.553, 14.175], [7.808, 7.616, 18.063], [0.104, 9.301, 15.972], [5.358, 9.044, 14.68], [6.697, 5.375, 15.238], [5.582, 0.273, 11.594], [8.774, 7.681, 16.06], [10.33, 4.348, 18.436], [4.381, 4.048, 18.65], [2.064, 2.486, 18.258], [0.912, 10.361, 13.891], [3.852, 4.142, 12.766], [6.101, 8.12, 13.96], [3.458, 2.924, 15.472], [10.238, 4.13, 17.074], [4.999, 2.177, 13.818], [4.313, 8.411, 15.367], [4.149, 6.307, 13.728], [8.999, 4.052, 16.528], [1.105, 2.225, 14.649]]}, "run_times": ["melt and quench of 2 cells with the learned potential PET-MAD, 64 runs (167 atoms): 2,367 to 5,486 s each on 4 vCPUs (AMD EPYC, Intel Xeon).", "r²SCAN relaxation, 128 runs (167 atoms): 151 to 1,305 s each on 16 vCPUs (AMD EPYC, Intel Xeon).", "HSE06 single point, 4 runs (167 atoms): 779 to 1,494 s each on 16 vCPUs (AMD EPYC, Intel Xeon)."]}